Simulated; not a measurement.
{"formula": "LaSc3Ag4", "space_group": "P4/mmm", "property": "relaxed structure and formation energy", "method": {"name": "r²SCAN", "program": "dft", "known_error": "On alloys and other crystals with few anions or none in our tests, it missed measured formation enthalpies by 0.05 eV per atom and volumes by 1.5% on average. Its competing phases and elements may have used any of our builds. Put on one zero, their energies agreed within 0.13 meV per atom in nine of ten, but about one magnetic run in fifty ended in another state."}, "notes": ["A learned potential took the relaxation's first steps, and DFT finished it. No distortion of lower symmetry was looked for, except any that an order of spins or orbitals brings, so the crystal may be unstable against one.", "The hull is built from a list of measured and predicted phases of these elements, in the same method. Most of those were relaxed by a learned potential and then loosely by DFT, which in a few left the potential's cell as it was.", "In our tests the cohesive energies of 22 transition metals missed by 0.4 eV per atom on average, and a compound carries its elements' errors in proportion.", "The states at the Fermi level are averaged over about 0.1 eV.", "A label such as Sc1 counts that element's sites, in the structure's order.", "The formation energy is relative to double hcp La, hcp Sc (ferromagnetic in r²SCAN, unlike the real metal; the moments lower that metal by about 40 meV per Sc atom) and fcc Ag.", "Our list of phases has no other structure of this formula, so none was compared."], "structure": {"cell": {"a": 4.957, "c": 7.13}, "sites": [["La", "1a", 0, 0, 0], ["Sc", "1b", 0, 0, 0.5], ["Sc", "1c", 0.5, 0.5, 0], ["Sc", "1d", 0.5, 0.5, 0.5], ["Ag", "4i", 0, 0.5, 0.2795]], "relaxed_in": "r²SCAN", "before_relaxation": {"source": "a calculated one from the Alexandria database", "space_group": "P4/mmm", "cell": {"a": 4.977, "c": 7.18}, "sites": [["La", "1a", 0, 0, 0], ["Sc", "1b", 0, 0, 0.5], ["Sc", "1c", 0.5, 0.5, 0], ["Sc", "1d", 0.5, 0.5, 0.5], ["Ag", "4i", 0, 0.5, 0.2779]]}}, "values": {"formation_energy_eV_per_atom": -0.216, "energy_above_hull_meV_per_atom": 51, "cohesive_energy_eV_per_atom": 3.65, "band_gap_eV": 0.0, "states_at_fermi_level_per_eV_per_atom": 0.71, "unenhanced_sommerfeld_coefficient_mJ_per_K2_per_mol_of_atoms": 1.68, "density_g_per_cm3": 6.69, "volume_Å3_per_atom": 21.9, "magnetic_order": "none", "dimensions_of_bonding": 3, "is_polar": false, "nearest_neighbours_Å": {"Sc–Ag": 2.93, "La–Ag": 3.18}, "neighbours": {"La": "8 Ag at 3.18 Å and 6 Sc (4 at 3.50 and 2 at 3.56 Å)", "Sc1": "8 Ag at 2.93 Å, 4 Sc at 3.50 Å and 2 La at 3.56 Å", "Sc2": "8 Ag at 3.18 Å, 4 La at 3.50 Å and 2 Sc at 3.56 Å", "Sc3": "8 Ag at 2.93 Å and 6 Sc (4 at 3.50 and 2 at 3.56 Å)", "Ag": "6 Sc (4 at 2.93 and 2 at 3.18 Å), 5 Ag (1 at 3.14 and 4 at 3.50 Å) and 2 La at 3.18 Å"}, "lowest_mixture_of_other_formulas": [{"formula": "ScAg", "space_group": "Pm-3m", "share_of_atoms": 0.75, "formation_energy_eV_per_atom": -0.266, "structure_is_from": "the Materials Project"}, {"formula": "LaAg", "space_group": "Pnma", "share_of_atoms": 0.25, "formation_energy_eV_per_atom": -0.268, "structure_is_by_analogy": true}], "energy_above_that_mixture_meV_per_atom": 51}, "notes_on_the_results": {"notes": ["No lower state came from starting with parallel or opposed spins."]}, "run_times": {"relaxation_and_ground_state": ["The learned potential PET-MAD, first guess at the structure, which DFT may not use (8 atoms): 13 s on 4 vCPUs (AMD EPYC).", "r²SCAN single point, 12 runs: from 7 s (8 atoms, 245 k-points, light settings) to 30 s (16 atoms, 5×5×5 k-mesh, spin-polarised, light settings) on 4 vCPUs (AMD EPYC), summing to 2.9 min.", "r²SCAN single point (16 atoms, 96 k-points, spin-polarised, light settings): 16 s on 16 vCPUs (AMD EPYC).", "r²SCAN relaxation (8 atoms, 216 k-points, 5 steps): 16 s on 4 vCPUs (AMD EPYC).", "r²SCAN single point with band energies (8 atoms, 256 k-points, bands at 144 k-points): 8 s on 16 vCPUs (AMD EPYC).", "Together these used 20 vCPU-minutes."]}}